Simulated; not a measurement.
{"formula": "Ca3Ir2C", "space_group": "C2/c", "property": "optical response and colour of a metal", "method": {"name": "r²SCAN", "program": "dft", "known_error": "In our tests on 21 metals, its reflectance near 633 nm missed the measured one by 4 percentage points in the median, but by 19 to 28 in copper, TiN and AuAl₂, and in an earlier test by 38 in VN."}, "notes": ["The spectrum is that of independent particles, without local fields or spin–orbit coupling. The free electrons' damping isn't calculated, but taken as 0.1 eV. The transitions between bands are smeared by 0.1 eV, and their lifetimes, which would smooth peaks and dips, are left out.", "The lowest plasmon is taken as the first energy at which ε₁ rises through zero with an ε₂ under 2, or under 5 if that zero is sharp. The strongest peak of energy loss can lie far higher. Over 8 eV ε₁ often grazes zero, so the plasmon can be many eV wide, and another zero could have counted. Its energy hasn't been tested against measurement."], "structure": {"cell": {"a": 8.985, "b": 8.305, "c": 7.052, "beta": 103.4}, "sites": [["Ca", "4e", 0, 0.1099, 0.25], ["Ca", "8f", 0.1728, 0.4304, 0.9812], ["Ir", "8f", 0.1664, 0.2281, 0.6305], ["C", "4e", 0, 0.7855, 0.25]], "relaxed_in": "r²SCAN", "starting_structure": "a calculated one from the Alexandria database"}, "values": {"unscreened_plasma_energy_of_free_electrons_eV": 3.47, "least_unscreened_plasma_energy_over_polarisations_eV": 1.72, "polarisation_of_plasmon_and_onset": "in the direction in which the crystal conducts best", "lowest_plasmon_eV": 12.66, "interband_onset_eV": null, "reflectance_percent": {"450 nm": 38, "550 nm": 42, "633 nm": 43, "650 nm": 43}, "permittivity_at_633_nm": {"ε1": 1.8, "ε2": 9.1}, "dip_in_reflectance": {"wavelength_nm": 470, "reflectance_percent": 37}, "interband_ε2": {"0.5 eV": 52, "0.75 eV": 18, "1 eV": 13, "1.25 eV": 11, "1.5 eV": 9.6, "2 eV": 9.1, "3 eV": 9.5, "5 eV": 5.9}, "colour_CIELAB": {"L*": 71, "a*": 1, "b*": 4, "C*": 4}, "sunlight_absorbed_by_an_opaque_piece_percent": 54, "daylight_through_a_10_nm_film_percent": 40, "width_of_hyperbolic_range_eV": 0.31, "absorption_of_a_small_sphere_in_water_um2_per_um3": {"400 to 700 nm": 15, "700 to 1350 nm": 6.2}, "mean_interband_ε2_from_800_to_2500_nm": 16}, "ground_state": {"method": "r²SCAN", "program": "dft", "energy_above_hull_meV_per_atom": 0, "magnetic_order": "none"}, "notes_on_the_results": {"notes": ["A reflectance is a flat surface's at normal incidence, and the colour is that of its mirror reflection in daylight. They and ε are means over polarisations. The film is free-standing, and the sunlight is AM1.5G. The sphere is far smaller than the wavelength, and a value for a range is a mean over photon energy. The dip is the lowest clear local minimum from 390 to 750 nm, and its place is only rough.", "The crystal is so anisotropic that the film is calculated from the whole tensor of ε, and not from its mean. The film's value is the daylight that passes through flat grains which are much wider than the wavelength, averaged over all their orientations, for unpolarised light that falls face on. A single crystal 10 nm thick would pass 36 to 48%, depending on its orientation. A film whose grains are far smaller than its thickness would pass 40%, by Bruggeman's effective medium. We haven't tested either model of the grains against a measured film, and grains of a size between them can give a value outside both.", "The free electrons' plasma energy is 3.47 eV (5.4 at 34° from a, 1.9 at 48° from c and 1.7 along b). The plasmon is given for light polarised in the direction in which the crystal conducts best. With the transitions between bands, the lowest plasmon lies at 12.66 eV, where that polarisation's ε₁ rises through zero and ε₂, with the free electrons' part, is 1.2.", "Up to 8 eV, the mean ε₂ of the transitions between bands has a local peak of 10 at 2.9 eV. For light polarised in the direction in which the crystal conducts best, the ε₂ of the transitions between bands is already over 1 at 0.3 eV, the lowest energy that is looked at, so no onset is given. A clear window, in which it stays under 1 just above the plasmon, is looked for only where the plasmon lies under 5 eV.", "At 633 nm, by axis, ε is −11 + 13i at 34° from a, 7.8 + 7.4i at 48° from c and 8.6 + 6.7i along b. Depending on the polarisation, the reflectance runs from 31 to 67%, a contrast of 36 points.", "The absorption of a small sphere of it in water has no strong, clear peak between 0.5 and 5 eV, but rises to 76 μm² per μm³ by 5 eV. The sphere's plasmon needs ε₁ near −3.5 and a small ε₂.", "From 1.43 eV to 1.74 eV the crystal is hyperbolic: ε₁ is negative for one polarisation and positive for another, and in both larger in size than ε₂. The loss matters least at 1.64 eV, where ε is −17 + 15i at 34° from a and 7.2 + 5.0i at 48° from c. Its lower end is set by the positive ε₁, and just beyond it ε is 5.3 + 5.4i at 46° from c. Its upper end is set by the negative ε₁, and just beyond it ε is −14 + 14i at 36° from a."]}, "run_times": {"this_property": ["r²SCAN single point with independent-particle optics (12 atoms, 245 k-points, 192 bands, k·p interpolation between the k-points): 64 s on 16 vCPUs (AMD EPYC)."]}}